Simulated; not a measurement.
{"formula": "Rh6B2P", "space_group": "C2/m", "property": "relaxed structure and formation energy", "method": {"name": "r²SCAN", "program": "dft", "known_error": "On alloys and other crystals with few anions or none in our tests, it missed measured formation enthalpies by 0.05 eV per atom and volumes by 1.5% on average. Its competing phases and elements may have used any of our builds. Put on one zero, their energies agreed within 0.13 meV per atom in nine of ten, but about one magnetic run in fifty ended in another state."}, "notes": ["A learned potential took the relaxation's first steps, and DFT finished it. No distortion of lower symmetry was looked for, except any that an order of spins or orbitals brings, so the crystal may be unstable against one.", "The hull is built from a list of measured and predicted phases of these elements, in the same method. Most of those were relaxed by a learned potential and then loosely by DFT, which in a few left the potential's cell as it was.", "In our tests the cohesive energies of 22 transition metals missed by 0.4 eV per atom on average, and a compound carries its elements' errors in proportion.", "The states at the Fermi level are averaged over about 0.1 eV.", "A label such as Rh1 counts that element's sites, in the structure's order.", "Our list of phases has no other structure of this formula, so none was compared."], "structure": {"cell": {"a": 7.926, "b": 3.415, "c": 8.624, "beta": 101.35}, "sites": [["Rh", "4i", 0.0093, 0, 0.2653], ["Rh", "4i", 0.3219, 0, 0.9057], ["Rh", "4i", 0.3353, 0, 0.4186], ["B", "4i", 0.3249, 0, 0.6586], ["P", "2a", 0, 0, 0]], "relaxed_in": "r²SCAN", "before_relaxation": {"source": "a calculated one from the Alexandria database", "space_group": "C2/m", "cell": {"a": 8.09, "b": 3.414, "c": 8.697, "beta": 102.16}, "sites": [["Rh", "4i", 0.01, 0, 0.266], ["Rh", "4i", 0.3208, 0, 0.9048], ["Rh", "4i", 0.3359, 0, 0.4191], ["B", "4i", 0.3241, 0, 0.6587], ["P", "2a", 0, 0, 0]]}}, "values": {"formation_energy_eV_per_atom": -0.42, "energy_above_hull_meV_per_atom": 72, "cohesive_energy_eV_per_atom": 5.8, "band_gap_eV": 0.0, "states_at_fermi_level_per_eV_per_atom": 0.37, "unenhanced_sommerfeld_coefficient_mJ_per_K2_per_mol_of_atoms": 0.88, "density_g_per_cm3": 9.72, "volume_Å3_per_atom": 12.72, "magnetic_order": "none", "dimensions_of_bonding": 3, "is_polar": false, "nearest_neighbours_Å": {"Rh–B": 2.09, "Rh–P": 2.26}, "neighbours": {"Rh1": "2 B at 2.18 Å, 1 P at 2.28 Å and 6 Rh at 2.66 to 2.77 Å [1 more B at 2.85 Å]", "Rh2": "1 B at 2.14 Å, 3 P (2 at 2.26 and 1 at 2.83 Å) and 6 Rh (3 at 2.75, 2 at 2.77 and 1 at 2.97 Å)", "Rh3": "3 B (1 at 2.09 and 2 at 2.15 Å) and 6 Rh at 2.66 to 2.73 Å [1 more B at 2.90 Å]", "B": "6 Rh at 2.09 to 2.18 Å [BRh₆ octahedron, angles 76 to 105°]", "P": "8 Rh (4 at 2.26, 2 at 2.28 and 2 at 2.83 Å)"}, "lowest_mixture_of_other_formulas": [{"formula": "Rh2B", "space_group": "P2_1/m", "share_of_atoms": 0.667, "formation_energy_eV_per_atom": -0.316, "structure_is_from": "our own calculations"}, {"formula": "Rh2P", "space_group": "Fm-3m", "share_of_atoms": 0.333, "formation_energy_eV_per_atom": -0.844, "structure_is_from": "the Materials Project"}], "energy_above_that_mixture_meV_per_atom": 72}, "notes_on_the_results": {"notes": ["Through its 1 P, Rh1 shares corners with 7 Rh (Rh–P–Rh 64 to 180°). Through its 3 P, Rh2 shares edges with 3 Rh, and corners with 15 Rh (Rh–P–Rh 64 to 180°). That count leaves out B.", "The formation energy is relative to fcc Rh, α-rhombohedral B and black P (measured enthalpies usually start from red P or else from white P, which lies higher).", "No lower state came from starting with parallel spins."]}, "run_times": {"relaxation_and_ground_state": ["The learned potential PET-MAD, first guess at the structure, which DFT may not use (9 atoms): 16 s on 4 vCPUs (AMD EPYC).", "r²SCAN single point, 2 runs (9 atoms): 9 s (300 k-points, light settings) and 14 s (96 k-points, spin-polarised) on 4 vCPUs (Intel Xeon).", "r²SCAN single point, 3 runs (9 atoms): from 5 s (300 k-points, spin-polarised, light settings) to 18 s (882 k-points) on 16 vCPUs, summing to 29 s.", "r²SCAN relaxation, 2 runs (9 atoms): 9 s (384 k-points, 7 steps) and 16 s (882 k-points, 5 steps) on 16 vCPUs.", "r²SCAN single point with band energies (9 atoms, 450 k-points, bands at 546 k-points): 14 s on 16 vCPUs (Intel Xeon).", "Together these used 21 vCPU-minutes."]}}